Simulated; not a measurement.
{"formula": "BeO", "space_group": "P6_3mc", "property": "sound speeds, the Debye temperature, and rough estimates of the thermal conductivity", "method": {"name": "Christoffel's equation for sound, starting from the crystal as relaxed in MS2", "program": "VASP 6.6.1", "run_in": "MS2", "by_quantity": ["Debye temperature, longitudinal speed of sound, transverse speed of sound: MS2, from the elastic constants"], "in_general": "The elastic constants, from strained cells in the ground state's own method, give the speeds and the Debye temperature. Cahill's model gives the conductivity of a glass, and Slack's formula a rough one for the crystal, with no scattering calculated and the anharmonicity guessed from Poisson's ratio. In our test on 51 measured crystals, with r²SCAN's elastic constants, Slack's was typically off by a factor of 2.6, either way. The ground state's own program gives the stresses. Our own scripts fit the elastic constants to them, and apply the published formulas."}, "structure": {"cell": {"a": 2.686, "c": 4.365}, "sites": [["Be", "2b", "1/3", "2/3", 0], ["O", "2b", "1/3", "2/3", 0.3776]], "relaxed_in": "MS2", "starting_structure": "a measured one from the Crystallography Open Database"}, "values": {"longitudinal_sound_speed_of_a_polycrystal_in_km/s": 12.11, "shear_sound_speed_of_a_polycrystal_in_km/s": 7.37, "Debye_mean_of_the_sound_speeds_in_km/s": 8.13, "highest_sound_speed_in_any_direction_in_km/s": 12.82, "lowest_sound_speed_in_any_direction_in_km/s": 6.93, "acoustic_impedance_of_a_polycrystal_in_MRayl": 36.9, "Debye_temperature_from_the_elastic_constants_in_K": 1277, "least_lattice_thermal_conductivity_at_300_K_by_Cahill's_model_in_W/(m_K)": 1.95, "lattice_thermal_conductivity_at_300_K_by_Slack's_formula_in_W/(m_K)": 125.9}, "notes_on_the_results": {"notes": ["Sound, from the elastic constants by VASP's MS2: in a polycrystal 12.11 km/s lengthwise and 7.37 in shear, from a bulk modulus of 225 GPa, a shear modulus of 166 GPa and a density of 3.04 g/cm³. Its acoustic impedance is 36.9 MRayl.", "The three waves' speeds in km/s are 12.31, 7.44 and 6.93 along a; 12.82, 6.93 and 6.93 along c. Over all directions they range from 6.93 to 12.82.", "Debye temperature: 1277 K, from a mean speed of 8.13 km/s, which is over the single crystal's directions and weights the slowest waves most.", "Cahill's model gives 1.95 W/(m K) at 300 K for the conductivity that its lattice would have as a glass, which is roughly the least that it could have.", "Slack's formula gives 130 W/(m K) at 300 K, for 4 atoms in the primitive cell and a Grüneisen parameter of 1.30, which is only guessed from Poisson's ratio, 0.20. No scattering of phonons was calculated."]}, "run_times": {"this_calculation": ["The learned potential PET-OMat, finite-difference Hessian to precondition DFT's relaxation, 4 runs (4 atoms): 13 to 14 s each on 4 vCPUs (AMD EPYC), summing to 53 s.", "VASP, MS2 relaxation in a fixed cell for the elastic constants, 4 runs (4 atoms, 847 k-points): from 23 s (2 steps) to 2.2 min (3 steps) on 4 vCPUs (AMD EPYC), summing to 4.8 min.", "Together these used 23 vCPU-minutes."]}}